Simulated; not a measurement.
{"material": "amorphous SiO₂/largely crystalline HfO₂ with an oxide layer of Sn, at 3.6×10¹⁴ cations/cm²", "family": "thinner and thicker dipole layers between amorphous silica and largely crystalline hafnia", "design": {"dopant": "Sn", "codopant": null, "share": 50, "cations": 4}, "added_cations_1e14_per_cm2": {"Sn": 3.63}, "method": "Learned potentials made this structure. NEP89 quenched the two films, and PET-MAD relaxed them, and then, with every mass set to 25 u, melted the middle of the stack at 5000 K, held it at 3200 K for 4.5 ps, cooled it to 1400 K in 9 ps and then to 100 K, and relaxed it. r²SCAN at 500 eV (PAW, Γ point, dipole correction) then relaxed it for up to 12 steps, towards 0.12 eV/Å. Atoms tagged 0 stayed where the potentials put them, and those tagged 2 moved as one body. The undoped stacks' and crystalline oxides' values were calculated beforehand in the DFT code, with the same PAW files. A threshold shift is the vacuum step of a blank, which is the same stack with a layer of HfO₂, less this stack's. The blank's layer has as many cations as this one. What HSE06 adds to the blank is taken from a blank with eight. No cell was tested for whether bonds still join the silica to the hafnia.", "check_against_measurements": "At this dose the method failed its check. With La, Al and Y, mean shifts from the blank were 0.165 V off, where predicting no shift gives 0.166, though the three came out in the measured order. From the stack with no layer, which wasn't the check's zero, they were 0.05 V off. The measured values were interpolated or scaled from other doses, and the other elements and quantities are unchecked at this one. No measured shift was compared for Sn.", "limits": "There is no silicon channel, gate metal or fixed charge, and the layer was put at the interface by hand. The potentials have no explicit long-range electrostatics. PET-MAD's energies favour large dipoles more than r²SCAN's do, so it probably exaggerates differences between layers. The slab's free faces can set its gap. The melt's height is fixed by an assumed volume for each oxide, which the added thickness mostly repeats.", "note": "This is one small glass. Its step scatters from glass to glass by 0.6 to 1.2 V, depending on the layer, so only the mean of many is a prediction. A state's shares are as the DFT code divides it among the atoms, and another division would give other shares.", "zero_of_the_shifts": "The blank only adds HfO₂ to HfO₂, which should shift nothing, yet its vacuum step lies 0.21 ± 0.05 V from that of the stack with no layer, for an unknown cause. So the zero of these shifts is unsure by about that much, and those from the blank were mostly more negative than the measured ones. This layer's mean shift is negative from the blank and positive from the stack with no layer, so the calculation doesn't show which way it moves a threshold.", "threshold_shift_of_all_cells_V": {"mean": -0.082, "standard_error": 0.066, "cells": 118, "mean_from_the_stack_with_no_layer": 0.111}, "r2SCAN": {"vacuum_step_hafnia_less_silica_eV": -2.066, "slab_gap_eV": 3.416, "highest_filled_state_shares": {"O": 0.96, "Si": 0.02, "Hf": 0.01, "Sn": 0.01}, "lowest_empty_state_shares": {"O": 0.57, "Si": 0.04, "Hf": 0.08, "Sn": 0.31}, "threshold_shift_V": 0.695, "largest_force_left_eV_per_angstrom": 0.102, "dopants": {"Sn": {"effective_coordination_number": 4.97, "oxygen_bond_angstrom": 2.039, "share_of_its_oxygens_on_Si": 0.55, "share_of_its_oxygens_on_Hf": 0.6}}, "Si_O_Si_bridges": 42, "oxygens_on_one_Si": 12, "O_O_bonds": 0}, "structure_from_the_learned_potentials": {"cell_angstrom": [10.5, 10.5, 28.0], "elements": "O O O O O O O O O Si O O Si Si O Si Si Si O O O O O O O Si O O O O O Si O O O O O O O O O O Si Si Si O Si O O O Si O O O Si Si O O Si Si Si O Si O Si Si O O Si O Si Si O Hf O O O O O O O Hf Hf O O O Hf Hf O Hf O O O Hf Hf O Hf O O O Hf O O O O O O Hf O O O O Hf O O Hf O Hf Hf O O O O Hf O Hf O O O O O Hf O Hf Hf O Hf Hf O Hf O Hf O O O Sn Sn O O O O O Sn O O Sn", "tags": "100100010010101110101101110110001101111000110010000000101110111110110000222121121221112121122211111112121211212221111122122112111222221221222122111111111111", "positions_angstrom": [[2.662, 2.481, 10.451], [7.977, 2.748, 6.949], [0.426, 9.484, 7.531], [2.14, 0.047, 16.825], [2.584, 2.646, 5.821], [4.185, 0.449, 6.282], [9.515, 9.741, 5.344], [1.615, 5.902, 9.929], [2.039, 4.202, 7.848], [7.746, 1.691, 8.144], [0.132, 9.798, 12.389], [6.371, 1.012, 7.688], [3.326, 1.799, 9.13], [0.568, 9.525, 5.905], [7.651, 2.824, 14.3], [5.06, 4.311, 9.264], [2.094, 6.021, 11.478], [9.56, 9.828, 8.319], [6.576, 10.334, 10.224], [1.297, 8.131, 5.407], [8.445, 6.168, 10.254], [4.738, 4.059, 10.855], [8.597, 4.931, 5.707], [8.393, 8.503, 11.683], [7.472, 2.182, 9.694], [3.381, 3.444, 11.573], [0.085, 3.268, 6.319], [8.688, 6.343, 12.955], [6.347, 6.804, 11.643], [8.351, 9.051, 7.563], [9.152, 0.88, 8.149], [5.559, 10.349, 6.94], [3.816, 2.827, 12.989], [7.488, 0.326, 14.248], [2.138, 6.81, 7.583], [4.067, 0.501, 9.75], [9.865, 9.464, 9.846], [6.335, 1.666, 12.19], [2.22, 4.501, 11.99], [9.245, 4.48, 8.291], [2.243, 1.184, 7.974], [7.773, 6.522, 7.658], [7.97, 6.934, 11.624], [4.874, 7.438, 11.909], [9.147, 3.828, 6.783], [1.614, 5.299, 5.524], [6.638, 1.654, 13.806], [8.038, 7.598, 5.322], [1.598, 0.23, 5.572], [6.657, 4.666, 8.918], [1.607, 3.85, 6.329], [4.051, 5.562, 8.841], [10.165, 6.702, 6.687], [6.602, 9.758, 5.801], [7.223, 1.14, 10.929], [1.216, 6.734, 6.248], [2.304, 10.196, 13.86], [4.728, 7.473, 13.551], [5.125, 9.789, 9.756], [2.69, 1.112, 6.404], [4.468, 6.479, 14.806], [3.602, 6.586, 11.461], [9.388, 9.73, 11.363], [4.741, 8.747, 10.941], [0.696, 10.098, 13.885], [8.066, 5.465, 8.839], [4.448, 2.912, 8.576], [8.666, 0.668, 11.483], [8.619, 6.443, 6.286], [5.19, 9.317, 8.172], [2.451, 5.576, 8.596], [8.099, 9.102, 5.952], [5.592, 3.893, 20.861], [4.122, 7.394, 22.248], [2.827, 2.147, 22.623], [4.474, 3.765, 16.851], [5.269, 9.143, 22.674], [9.754, 7.499, 17.041], [9.728, 2.931, 16.431], [8.122, 3.895, 20.671], [4.298, 2.221, 18.876], [6.709, 5.643, 21.152], [1.458, 2.146, 21.148], [1.815, 1.965, 18.743], [7.055, 3.856, 17.134], [3.155, 5.509, 14.644], [1.459, 9.145, 21.146], [0.531, 5.757, 17.08], [0.02, 2.143, 22.675], [3.241, 0.352, 18.593], [5.279, 1.87, 14.837], [2.828, 9.148, 22.621], [2.826, 5.649, 22.622], [4.122, 0.393, 22.251], [8.49, 3.738, 18.587], [4.956, 9.509, 15.212], [3.094, 3.892, 18.532], [1.635, 3.975, 17.118], [1.776, 5.652, 19.035], [4.745, 0.476, 17.186], [5.655, 8.976, 16.969], [2.872, 7.395, 20.664], [1.788, 9.159, 19.014], [5.267, 5.643, 22.674], [2.668, 2.196, 15.51], [8.077, 5.646, 22.628], [6.976, 2.117, 19.085], [5.814, 2.186, 17.441], [0.342, 3.896, 20.862], [7.036, 9.212, 18.79], [0.343, 7.396, 20.861], [0.021, 9.145, 22.674], [9.373, 7.395, 22.254], [9.557, 2.135, 18.951], [9.532, 5.43, 18.404], [5.886, 5.54, 17.198], [1.098, 6.921, 12.346], [0.489, 9.072, 17.365], [4.121, 3.892, 22.252], [8.122, 0.395, 20.669], [9.59, 9.141, 18.878], [8.078, 2.147, 22.629], [8.124, 7.394, 20.67], [0.972, 2.004, 16.804], [4.311, 5.64, 18.546], [6.71, 2.145, 21.154], [4.294, 8.903, 18.459], [4.522, 7.17, 16.339], [6.958, 7.335, 16.98], [2.872, 0.395, 20.665], [5.594, 0.395, 20.862], [9.375, 0.394, 22.252], [0.344, 0.395, 20.858], [1.457, 5.646, 21.148], [3.081, 7.284, 18.567], [5.269, 2.144, 22.678], [6.71, 9.144, 21.151], [8.552, 0.425, 18.606], [5.596, 7.394, 20.86], [9.372, 3.894, 22.255], [8.078, 9.147, 22.626], [8.331, 7.43, 18.511], [2.87, 3.895, 20.667], [0.019, 5.645, 22.676], [10.029, 0.351, 17.04], [3.971, 3.657, 14.795], [8.762, 1.5, 15.36], [0.093, 0.95, 14.606], [0.215, 8.747, 14.758], [7.444, 0.902, 16.91], [1.798, 7.39, 17.046], [7.021, 5.701, 19.001], [10.343, 6.946, 13.839], [0.13, 5.617, 15.184], [5.604, 5.294, 15.049], [3.595, 0.403, 15.183]]}, "structure_after_r2SCAN": {"cell_angstrom": [10.5, 10.5, 28.0], "elements": "O O O O O O O O O Si O O Si Si O Si Si Si O O O O O O O Si O O O O O Si O O O O O O O O O O Si Si Si O Si O O O Si O O O Si Si O O Si Si Si O Si O Si Si O O Si O Si Si O Hf O O O O O O O Hf Hf O O O Hf Hf O Hf O O O Hf Hf O Hf O O O Hf O O O O O O Hf O O O O Hf O O Hf O Hf Hf O O O O Hf O Hf O O O O O Hf O Hf Hf O Hf Hf O Hf O Hf O O O Sn Sn O O O O O Sn O O Sn", "tags": "100100010010101110101101110110001101111000110010000000101110111110110000222121121221112121122211111112121211212221111122122112111222221221222122111111111111", "positions_angstrom": [[2.64, 2.507, 10.385], [7.977, 2.748, 6.949], [0.426, 9.484, 7.531], [2.366, -0.351, 16.51], [2.584, 2.646, 5.821], [4.185, 0.449, 6.282], [9.515, 9.741, 5.344], [1.563, 5.793, 9.913], [2.039, 4.202, 7.848], [7.746, 1.691, 8.144], [0.168, 9.648, 12.302], [6.371, 1.012, 7.688], [3.341, 1.802, 9.099], [0.568, 9.525, 5.905], [7.862, 2.598, 14.174], [5.066, 4.309, 9.234], [2.098, 5.987, 11.426], [9.56, 9.828, 8.319], [6.639, 10.314, 10.143], [1.297, 8.131, 5.407], [8.448, 6.15, 10.26], [4.764, 4.042, 10.827], [8.597, 4.931, 5.707], [8.342, 8.492, 11.644], [7.497, 2.211, 9.674], [3.41, 3.404, 11.508], [0.085, 3.268, 6.319], [8.632, 6.346, 12.963], [6.319, 6.776, 11.593], [8.351, 9.051, 7.563], [9.152, 0.88, 8.149], [5.559, 10.349, 6.94], [3.849, 2.623, 12.841], [7.705, 0.11, 13.952], [2.138, 6.81, 7.583], [4.113, 0.537, 9.753], [9.874, 9.375, 9.812], [6.407, 1.613, 12.092], [2.343, 4.508, 12.021], [9.245, 4.48, 8.291], [2.243, 1.184, 7.974], [7.773, 6.522, 7.658], [7.937, 6.922, 11.604], [4.841, 7.402, 11.828], [9.147, 3.828, 6.783], [1.614, 5.299, 5.524], [6.829, 1.462, 13.65], [8.038, 7.598, 5.322], [1.598, 0.23, 5.572], [6.657, 4.666, 8.918], [1.607, 3.85, 6.329], [4.051, 5.562, 8.841], [10.165, 6.702, 6.687], [6.602, 9.758, 5.801], [7.303, 1.107, 10.844], [1.216, 6.734, 6.248], [2.506, 9.932, 13.587], [4.608, 7.218, 13.454], [5.15, 9.803, 9.747], [2.69, 1.112, 6.404], [4.493, 6.179, 14.673], [3.547, 6.662, 11.264], [9.396, 9.661, 11.314], [4.79, 8.794, 10.975], [0.902, 9.885, 13.711], [8.066, 5.465, 8.839], [4.457, 2.914, 8.544], [8.752, 0.639, 11.383], [8.619, 6.443, 6.286], [5.19, 9.317, 8.172], [2.451, 5.576, 8.596], [8.099, 9.102, 5.952], [5.869, 3.486, 20.525], [4.399, 6.987, 21.912], [3.104, 1.74, 22.288], [4.705, 3.416, 16.606], [5.546, 8.736, 22.338], [9.948, 7.112, 16.636], [9.892, 2.624, 16.273], [8.398, 3.488, 20.335], [4.549, 1.837, 18.578], [6.986, 5.236, 20.816], [1.735, 1.74, 20.813], [2.067, 1.574, 18.451], [7.263, 3.482, 16.842], [3.189, 5.192, 14.682], [1.736, 8.738, 20.81], [0.773, 5.357, 16.74], [0.297, 1.736, 22.339], [3.478, -0.048, 18.289], [5.477, 1.604, 14.667], [3.104, 8.741, 22.285], [3.102, 5.243, 22.286], [4.399, -0.013, 21.915], [8.786, 3.317, 18.22], [5.236, 9.2, 14.925], [3.33, 3.512, 18.233], [1.839, 3.584, 16.833], [2.042, 5.276, 18.695], [4.971, 0.094, 16.897], [5.9, 8.621, 16.703], [3.149, 6.988, 20.328], [2.033, 8.76, 18.675], [5.544, 5.236, 22.338], [2.904, 1.824, 15.332], [8.353, 5.24, 22.292], [7.256, 1.712, 18.749], [6.039, 1.811, 17.145], [0.619, 3.489, 20.526], [7.281, 8.825, 18.463], [0.62, 6.989, 20.525], [0.297, 8.738, 22.338], [9.65, 6.988, 21.918], [9.835, 1.713, 18.674], [9.783, 5.062, 18.081], [6.121, 5.167, 16.93], [1.092, 6.868, 12.299], [0.71, 8.685, 17.007], [4.398, 3.486, 21.916], [8.399, -0.012, 20.333], [9.829, 8.716, 18.531], [8.355, 1.74, 22.293], [8.4, 6.987, 20.334], [1.17, 1.63, 16.558], [4.567, 5.257, 18.283], [6.986, 1.739, 20.818], [4.551, 8.556, 18.214], [4.665, 6.876, 16.194], [7.176, 6.951, 16.651], [3.149, -0.011, 20.329], [5.871, -0.011, 20.526], [9.652, -0.013, 21.916], [0.62, -0.012, 20.522], [1.734, 5.24, 20.812], [3.339, 6.916, 18.208], [5.546, 1.737, 22.342], [6.987, 8.738, 20.815], [8.797, 0.023, 18.293], [5.873, 6.987, 20.525], [9.649, 3.488, 21.919], [8.355, 8.741, 22.291], [8.583, 7.016, 18.159], [3.146, 3.489, 20.331], [0.296, 5.239, 22.34], [10.251, -0.01, 16.756], [4.091, 3.367, 14.635], [8.975, 1.211, 15.122], [0.359, 0.766, 14.434], [0.422, 8.569, 14.649], [7.665, 0.499, 16.601], [1.994, 7.004, 16.721], [7.282, 5.326, 18.671], [10.356, 6.761, 13.79], [0.261, 5.236, 14.863], [5.663, 5.006, 14.776], [3.831, 0.052, 14.926]]}, "run_times": ["melt and quench of 2 cells with the learned potential PET-MAD, 64 runs (156 atoms): 2,024 to 5,084 s each on 4 vCPUs (AMD EPYC, Intel Xeon).", "r²SCAN relaxation, 128 runs (156 atoms): 91 to 918 s each on 16 vCPUs (AMD EPYC, Intel Xeon).", "HSE06 single point, 4 runs (156 atoms): 401 to 711 s each on 16 vCPUs (AMD EPYC, Intel Xeon)."]}